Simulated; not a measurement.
{"formula": "NdRh3Si2", "space_group": "P6/mmm", "property": "relaxed structure and formation energy", "method": {"name": "r²SCAN", "program": "our DFT code", "known_error": "On compounds of trivalent lanthanides with 4f in the core in our tests, it missed measured volumes by 1.5% and five formation enthalpies by 0.1 eV per atom on average. Its competing phases and elements may have used any of our builds. Put on one zero, their energies agreed within 0.13 meV per atom in nine of ten, but about one magnetic run in fifty ended in another state."}, "notes": ["A learned potential took the relaxation's first steps, and DFT finished it. No distortion of lower symmetry was looked for, except any that an order of spins or orbitals brings, so the crystal may be unstable against one.", "The hull is built from a list of measured and predicted phases of these elements, in the same method. Most of those were relaxed by a learned potential and then loosely by DFT, which in a few left the potential's cell as it was.", "The states at the Fermi level are averaged over about 0.1 eV.", "The formation energy is relative to double hcp Nd, fcc Rh and diamond Si.", "A real form can lie above another if it is made at high pressure or temperature. DFT can also misrank two forms, as r²SCAN puts rutile above anatase, and hcp Co above bcc.", "Nd is calculated as trivalent, with its 4f electrons held in the core, so their moment and levels are left out. Its PAW file is pslibrary's, regenerated with an added f projector that was set by agreement with VASP.", "Holding 4f in the core leaves false steps in formation energy from one lanthanide to the next. The energy above the hull mostly cancels these steps. A frozen 4f shell overstates the lanthanides' contraction."], "values": {"formation_energy_eV_per_atom": -1.072, "energy_above_hull_meV_per_atom": 42, "band_gap_eV": 0.0, "states_at_fermi_level_per_eV_per_atom": 0.24, "unenhanced_sommerfeld_coefficient_mJ_per_K2_per_mol_of_atoms": 0.57, "density_g_per_cm3": 8.65, "volume_Å3_per_atom": 16.3, "magnetic_order_without_4f_moments": "none", "dimensions_of_bonding": 3, "is_polar": false, "nearest_neighbours_Å": {"Rh–Si": 2.43, "Nd–Si": 3.22}, "neighbours": {"Nd": "6 Si at 3.22 Å, 12 Rh at 3.33 Å and 2 Nd at 3.64 Å", "Rh": "4 Si at 2.43 Å, 4 Rh at 2.78 Å and 4 Nd at 3.33 Å", "Si": "6 Rh at 2.43 Å, 3 Si at 3.22 Å and 3 Nd at 3.22 Å"}, "lowest_mixture_of_other_formulas": [{"formula": "NdRh6Si4", "space_group": "P-6m2", "share_of_atoms": 0.458, "formation_energy_eV_per_atom": -1.031, "structure_is_from": "OQMD"}, {"formula": "NdRh2Si", "space_group": "Cmcm", "share_of_atoms": 0.333, "formation_energy_eV_per_atom": -1.062, "structure_is_by_analogy": true}, {"formula": "NdRh2Si2", "space_group": "I4/mmm", "share_of_atoms": 0.208, "formation_energy_eV_per_atom": -1.158, "structure_is_from": "the Materials Project"}], "energy_above_that_mixture_meV_per_atom": -4}, "structure": {"cell": {"a": 5.569, "c": 3.64}, "sites": [["Nd", "1a", 0, 0, 0], ["Rh", "3g", 0.5, 0, 0.5], ["Si", "2c", "1/3", "2/3", 0]], "relaxed_in": "r²SCAN", "before_relaxation": {"source": "a calculated one from the Materials Project", "space_group": "P6/mmm", "cell": {"a": 5.544, "c": 3.605}, "sites": [["Nd", "1a", 0, 0, 0], ["Rh", "3g", 0.5, 0, 0.5], ["Si", "2c", "1/3", "2/3", 0]]}}, "notes_on_the_results": {"notes": ["The crystal lies 42 meV per atom above another structure of this formula, one from the Materials Project in space group Imma. That structure has a formation energy of −1.113 eV per atom and 16.1 Å³ per atom, and is listed with 12 atoms in its primitive cell. On its own mesh of k-points, that structure's gap is zero in r²SCAN. The Materials Project or the COD lists a sample in that space group.", "The relaxed crystal is itself among the listed phases, one from the Materials Project, and the Materials Project or the COD lists a sample in its space group.", "No lower state came from starting with parallel spins."]}, "run_times": {"relaxation_and_ground_state": ["The learned potential PET-OMat, first guess at the structure, which DFT may not use (6 atoms): 12 s on 4 vCPUs (AMD EPYC).", "Our DFT code, r²SCAN single point, 5 runs (6 atoms): from 7 s (490 k-points, light settings) to 11 s (490 k-points, spin-polarised, light settings) on 4 vCPUs (AMD EPYC), summing to 48 s.", "Our DFT code, r²SCAN relaxation (6 atoms, 490 k-points, 3 steps): 10 s on 4 vCPUs (AMD EPYC).", "Our DFT code, r²SCAN relaxation (6 atoms, 1,134 k-points, 4 steps): 9 s on 16 vCPUs (AMD EPYC).", "Our DFT code, r²SCAN single point with band energies (6 atoms, 539 k-points, bands at 190 k-points): 10 s on 4 vCPUs (AMD EPYC).", "Together these used 7.7 vCPU-minutes."]}}